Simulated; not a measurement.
{"material": "amorphous Ge₃₈Se₄₀Te₂₂", "nominal_atomic_percent": {"Ge": 38.0, "Se": 40.0, "Te": 22.0}, "how_its_cells_were_made": "A learned potential (a NEP) cooled 6 melts of about 100 atoms (starting temperature 1200 K) at 0.7 K/ps, under 0.3 GPa, and another, PET-MAD, annealed them. VASP, in r²SCAN+rVV10 without spin, then relaxed each glass's atoms and volume at 0 K. The melts were cooled under a load, which was chosen to bring six trial glasses near their measured densities. So fast a quench leaves more disorder than a real glass has, and the composition may really crystallise or unmix.", "cell": "Number 5 of 6. One cell's values scatter about the glass's.", "atoms_in_the_cell": {"Ge": 38, "Se": 40, "Te": 22}, "structure": {"method": "A learned potential's quench, last relaxed in r²SCAN+rVV10 by our DFT code.", "cubic_cell_side_angstrom": 14.536, "positions_angstrom": {"Ge": [[9.04, 9.12, 13.72], [12.56, 11.85, 1.9], [1.91, 11.09, 8.3], [8.64, 13.09, 1.02], [4.11, 2.27, 6.48], [9.34, 11.97, 9.55], [1.46, 3.96, 0.97], [13.0, 11.85, 9.02], [12.92, 6.11, 13.14], [7.87, 2.93, 3.99], [0.44, 0.25, 8.22], [5.51, 6.06, 0.74], [10.6, 4.52, 7.75], [11.11, 3.62, 11.22], [5.0, 4.01, 9.28], [2.29, 0.3, 14.0], [2.96, 12.92, 5.47], [11.34, 0.34, 9.84], [11.64, 9.25, 13.12], [5.66, 5.82, 6.19], [7.22, 0.82, 6.65], [3.76, 7.92, 7.86], [0.15, 9.41, 0.21], [5.27, 1.21, 11.81], [11.6, 8.77, 4.12], [7.37, 10.07, 11.07], [4.08, 0.02, 8.38], [5.78, 12.81, 13.33], [13.86, 0.63, 1.37], [2.05, 12.07, 1.9], [9.43, 5.83, 5.85], [2.16, 6.66, 14.03], [10.62, 0.65, 3.66], [9.64, 11.33, 3.75], [1.94, 4.95, 7.09], [12.97, 6.15, 5.83], [3.87, 3.07, 0.26], [6.58, 9.49, 0.02]], "Se": [[11.12, 10.43, 9.08], [4.25, 5.96, 13.23], [11.94, 6.69, 7.88], [4.93, 12.91, 6.75], [9.2, 2.17, 5.82], [0.06, 10.14, 9.43], [11.27, 4.43, 13.47], [6.47, 3.2, 7.55], [1.56, 6.32, 1.74], [1.53, 7.07, 8.01], [2.15, 13.17, 9.4], [10.02, 10.96, 1.39], [14.48, 0.58, 13.65], [1.22, 9.87, 2.31], [11.77, 11.3, 4.73], [1.67, 10.98, 5.96], [3.9, 12.44, 3.32], [8.64, 13.5, 3.6], [12.85, 13.35, 10.87], [0.25, 13.43, 2.77], [5.25, 8.22, 1.67], [13.45, 13.14, 7.12], [3.5, 4.57, 5.31], [6.42, 11.78, 1.07], [9.46, 4.69, 9.93], [9.7, 13.99, 8.35], [7.38, 10.83, 8.8], [2.67, 3.35, 8.82], [3.08, 1.07, 1.52], [11.67, 14.2, 1.28], [14.45, 4.23, 6.08], [13.83, 8.16, 5.0], [4.77, 4.32, 2.2], [11.32, 5.28, 4.34], [6.23, 0.72, 13.9], [2.85, 1.39, 11.98], [10.45, 1.38, 11.76], [1.74, 8.76, 13.1], [5.92, 3.45, 11.39], [3.74, 9.88, 9.19]], "Te": [[7.88, 9.72, 4.72], [2.84, 12.29, 13.93], [5.77, 1.38, 4.32], [13.47, 3.56, 10.11], [1.66, 0.66, 5.71], [8.89, 11.98, 12.18], [7.43, 5.57, 4.01], [5.37, 6.59, 9.47], [4.59, 8.21, 5.46], [5.99, 13.93, 10.15], [7.81, 5.26, 14.42], [12.71, 7.71, 0.75], [13.93, 3.0, 2.37], [5.1, 9.81, 12.33], [12.34, 2.0, 8.11], [0.63, 4.77, 12.93], [9.85, 8.47, 6.33], [13.43, 11.35, 13.6], [12.7, 7.65, 11.17], [9.32, 2.32, 1.96], [9.33, 7.19, 1.05], [8.6, 7.86, 11.4]]}}, "density": {"method": "The volume that VASP's r²SCAN+rVV10 gave after the learned potential's quench.", "known_error": "It was about 4% under the measured density in 32 chalcogenide glasses and films.", "g_per_cm3": 4.72}, "thermal_conductivity": {"method": "Calculated by the harmonic theory of Allen and Feldman, in r²SCAN+rVV10 without spin, by our plane-wave PAW DFT code. That relaxed the cell's atoms again at its volume, to 0.003 eV/Å, and found its force constants by perturbation theory, at 300 eV and Γ. They were interpolated to 4×4×4 wavevectors, with the long-ranged forces of the Born charges. A mode's diffusivity sums its couplings to the others by the heat flux, and we gave that sum's delta function a Gaussian's standard deviation of 0.36 meV, which is four spacings of the lower half of the modes. The modes have Bose–Einstein statistics, and the structure is frozen at every temperature. Anharmonicity, the long free paths of sound waves, any electrons' heat and a film's interfaces are left out.", "known_error": "It usually reads low, and it failed its check on changes. For about 35 chalcogenide glasses and films at room temperature, it gave a median of about 0.75 of the measured value, and 0.6 to 1.15 for eight in ten. Most bulk selenides read about 0.7, as did Ge₂Sb₂Te₅, the best-measured film, while one laboratory's films and two Te-rich glasses mostly read high. It followed the changes among bulk Ge–Ga–Se glasses, but among like tellurides it did worse than assuming none. Other temperatures are unchecked, and many such glasses soften or crystallise below 600 K.", "at_300_k_w_per_m_k": 0.147, "along_x_y_and_z_at_300_k_w_per_m_k": [0.158, 0.175, 0.106], "by_temperature_w_per_m_k": {"100 K": 0.133, "150 K": 0.141, "200 K": 0.144, "250 K": 0.146, "300 K": 0.147, "400 K": 0.148, "500 K": 0.148, "600 K": 0.148}}, "dielectric_response": {"method": "Perturbation theory in r²SCAN+rVV10 by our DFT code, on one shifted k-point, with the ions' part from the harmonic modes at Γ. One soft mode can dominate that part in a cell.", "known_error": "These weren't checked against measurements, and defect levels in a quenched cell's gap can inflate them. In 99 chalcogenide cells the electronic constant was a median 6% above that of a method in VASP, and the static one 9%. In this cell, the program warned that the k-points may be too few for this response.", "electronic_dielectric_constant": 10.0, "static_dielectric_constant": 17.6, "mean_born_charges_e": {"Ge": 2.29, "Se": -1.69, "Te": -0.89}}, "run_times": ["r²SCAN+rVV10 relaxation, perturbation theory with a field and Allen–Feldman sums in our DFT code (100 atoms): 1,249 s on 16 vCPUs (AMD EPYC)."]}